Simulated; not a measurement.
{"formula": "Zn4Si2O7(OH)2·H2O", "space_group": "Imm2", "property": "refractive index and optical absorption", "method": {"name": "r²SCAN by independent particles, moved to HSE06's gap, without excitons, local fields, phonons or spin–orbit coupling", "program": "dft", "known_error": "In our tests on 54 crystals with direct gaps over 1.2 eV, it missed the refractive index measured below the gap by 3% on average, while Abbe numbers were about a quarter too high, and absorption near the edge was often only half the measured."}, "notes": ["The remaining notes are on the crystal's structure and ground state.", "The gap in r²SCAN is typically 20 to 30% too narrow, by our tests."], "structure": {"cell": {"a": 8.423, "b": 10.719, "c": 5.089}, "sites": [["Zn", "8e", 0.2029, 0.1623, 0], ["H", "4c", 0.3778, 0, 0.1736], ["H", "4c", 0.411, 0, 0.6481], ["Si", "4d", 0, 0.1465, 0.507], ["O", "2a", 0, 0, 0.5937], ["O", "2b", 0, 0.5, 0.0269], ["O", "4c", 0.3042, 0, 0.0276], ["O", "4d", 0, 0.165, 0.191], ["O", "8e", 0.1599, 0.2061, 0.6343]], "relaxed_in": "r²SCAN", "starting_structure": "a measured one from the Crystallography Open Database"}, "values": {"refractive_index_at_long_wavelengths": 1.59, "electronic_permittivity": 2.53, "refractive_index_at_589_nm": 1.6, "refractive_index_at_589_nm_by_polarisation": {"along a": 1.6, "along b": 1.59, "along c": 1.62}, "birefringence_at_long_wavelengths": 0.024, "birefringence_at_589_nm": 0.024, "abbe_number": 59, "onset_of_direct_absorption_at_1_per_μm_eV": 5.5, "onset_above_band_gap_eV": 0.27, "onset_of_direct_absorption_at_10_per_μm_eV": 6.48, "direct_absorption_at_589_nm_per_μm": 0, "efficiency_of_an_ideal_solar_cell_0.5_μm_thick_by_direct_absorption_percent": 0.0}, "measured": ["Measured: refractive index 1.62 (hemimorphite, at 589 nm).", "Measured: refractive index 1.62 (hemimorphite, at 589 nm, single value).", "Measured: refractive index 1.6 (hemimorphite).", "Measured: refractive index 1.619 (hemimorphite, at 589 nm).", "Measured: size of the birefringence 0.022 (hemimorphite, at 589 nm).", "Measured: size of the birefringence 0.022 (hemimorphite, single crystal, n_gamma minus n_alpha, natural mineral)."], "ground_state": {"method": "r²SCAN", "program": "dft", "energy_above_hull_meV_per_atom": 14, "magnetic_order": "none"}, "notes_on_the_results": {"notes": ["Every transition is moved up by 1.42 eV, which makes the least direct gap 5.46 eV, as in HSE06. The band gap in HSE06 is 5.23 eV, and without phonons nothing is absorbed between the two.", "The transition across r²SCAN's least direct gap, at Γ, is weak: its Kane energy 2|p|²/m is 0.98 eV, as a mean over polarisations (2.9 along a, 0.00 along b and 0.00 along c). The first transition at that point whose mean Kane energy is 1 eV or more lies 0.05 eV higher.", "The polarisations' onsets lie close together: their spread, from where one reaches 1 per μm to where all do, is 0.05 eV.", "The onsets share the error of HSE06's gap. In our tests on crystals other than halides to which it gave 4 to 6 eV, HSE06 missed 14 measured band gaps by 0.4 eV on average, nearly always too narrow, and 28 edges of absorption by as much, either way."]}, "run_times": {"this_property": ["HSE06 single point with band energies (20 atoms, 32 k-points, bands at 2 k-points): 29 s on 16 vCPUs (AMD EPYC).", "r²SCAN single point with independent-particle optics, 2 runs (20 atoms, 80 k-points): 29 s (1 k-point for the optics, 33 empty bands) and 7.1 min (54 empty bands) on 4 vCPUs (AMD EPYC).", "Together these used 38 vCPU-minutes."]}}